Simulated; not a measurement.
{"formula": "C24H24CuN6O14S2", "space_group": "P-1", "property": "magnetic ground state among collinear orders", "method": {"name": "r²SCAN+rVV10", "program": "dft", "known_error": "On insulators without a U in our tests, it told rightly whether a magnet has a net moment or is an antiferromagnet in 124 of 135, missed measured ordered moments by 0.4 μB on average, and gave an order to 9 of 22 that really have none. Its competing phases and elements may have used any of our builds. Put on one zero, their energies agreed within 0.13 meV per atom in nine of ten, but about one magnetic run in fifty ended in another state."}, "notes": ["The moments are spins alone, and a site's is that within a sphere whose radius is about 0.4 of its atom's shortest bond.", "A label such as N2 counts that element's sites, in the structure's order.", "r²SCAN binds monovalent Cu in oxides too weakly against divalent Cu and the metal, by about 0.1 eV for each Cu atom in our test against measurement. So it makes Cu₂O unstable against CuO and Cu, though the real one is stable.", "Without a U, the gap in r²SCAN+rVV10 of a compound with moments on an open d shell can be several times too narrow."], "caution": "Some of these results are doubtful; see the notes after them.", "values": {"magnetic_order": "ferromagnetic", "kind_of_order_is_decided_in_this_method": false, "net_moment_μB_per_formula_unit": 1.0, "magnetisation_T": 0.017, "site_moments_μB": {"N2": 0.04, "Cu": 0.64, "O2": 0.07}}, "structure": {"cell": {"a": 8.225, "b": 8.733, "c": 11.489, "alpha": 112.67, "beta": 89.15, "gamma": 110.64}, "sites": [["N", "2i", 0.1951, 0.7782, 0.9102], ["N", "2i", 0.1964, 0.9429, 0.9312], ["N", "2i", 0.3579, 0.2072, 0.9053], ["H", "2i", 0.0091, 0.8014, 0.2963], ["H", "2i", 0.0352, 0.3624, 0.0437], ["H", "2i", 0.0759, 0.6018, 0.5985], ["H", "2i", 0.2187, 0.4916, 0.1203], ["H", "2i", 0.268, 0.4991, 0.8649], ["H", "2i", 0.2718, 0.2673, 0.9466], ["H", "2i", 0.2855, 0.4247, 0.3273], ["H", "2i", 0.3191, 0.5013, 0.7142], ["H", "2i", 0.3552, 0.011, 0.6434], ["H", "2i", 0.41, 0.327, 0.4285], ["H", "2i", 0.4487, 0.2629, 0.8577], ["H", "2i", 0.4896, 0.6023, 0.8444], ["Cu", "1a", 0, 0, 0], ["C", "2i", 0.0839, 0.7203, 0.4869], ["C", "2i", 0.1154, 0.9105, 0.3673], ["C", "2i", 0.1438, 0.0898, 0.2368], ["C", "2i", 0.1705, 0.8913, 0.4734], ["C", "2i", 0.1985, 0.0696, 0.3524], ["C", "2i", 0.3109, 0.0285, 0.563], ["C", "2i", 0.3255, 0.7475, 0.8556], ["C", "2i", 0.3298, 0.0419, 0.8928], ["C", "2i", 0.3408, 0.2052, 0.4411], ["C", "2i", 0.3531, 0.5772, 0.8174], ["C", "2i", 0.3985, 0.1848, 0.5456], ["C", "2i", 0.4476, 0.6706, 0.3614], ["O", "2i", 0.0156, 0.4149, 0.6019], ["O", "2i", 0.0419, 0.948, 0.1479], ["O", "2i", 0.1246, 0.7265, 0.5988], ["O", "2i", 0.1585, 0.4121, 0.0346], ["O", "2i", 0.2021, 0.2388, 0.2287], ["O", "2i", 0.3623, 0.5448, 0.4], ["O", "2i", 0.4066, 0.6698, 0.2587], ["S", "2i", 0.4682, 0.9294, 0.8279]], "relaxed_in": "r²SCAN+rVV10", "starting_structure": "a measured one from the Crystallography Open Database"}, "ground_state": {"method": "r²SCAN+rVV10", "program": "dft", "energy_above_hull_meV_per_atom": 199}, "notes_on_the_results": {"notes": ["Its volume ends 5% smaller than in the measured structure from which it began. The calculation leaves out thermal and zero-point expansion.", "The magnetic order is undecided, since the lowest states are too close to rank with confidence. One of them has opposed spins and no net moment, and the values are for another. The spins lie 8.2 Å or more apart and hardly couple, so they would be paramagnetic at all but the lowest temperatures.", "This is the lowest state found from nine collinear starts. With the full k-points, and relaxed only where that promised a gain, the best other state, in which the share of Cu–Cu pairs that are opposed is all at 8.22 Å, all at 8.73 Å and none at 11.44 Å, lies within 0.1 meV per Cu of it."]}}